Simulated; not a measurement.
{"formula": "Ca2MnAlSe5", "space_group": "Cmc2_1", "property": "magnetic moments under pressure", "method": {"name": "r²SCAN, from cells of slightly less and more volume with the shape and atoms relaxed, at 0 K", "program": "dft", "known_error": "In our tests of r²SCAN on three strongly magnetic metals, the net moment's fall with pressure was within 12% of the measured one in two of them, but three times too small in YFe₂, and in 29 crystals whose d ln m/d ln V was 1 or more, another meta-GGA found no magnetic order in half, and typically differed by a factor of two in the rest."}, "notes": ["The remaining notes are on the crystal's structure and ground state.", "Without a U, r²SCAN can turn an insulating sulfide or selenide with moments into a metal, as r²SCAN did GaV₄S₈ in our tests, though most such metals had no gap in HSE06 either.", "r²SCAN can give a metal moments that are too large, or that the real one lacks, and can choose the wrong order."], "values": {"log_moment_slope_with_log_volume": 0.26, "hydrostatic_bulk_modulus_GPa": 44.1}, "structure": {"cell": {"a": 3.89, "b": 17.545, "c": 12.613}, "sites": [["Ca", "4a", 0, 0.0999, 0], ["Ca", "4a", 0, 0.1263, 0.3391], ["Mn", "4a", 0, 0.2238, 0.6092], ["Al", "4a", 0, 0.4284, 0.2123], ["Se", "4a", 0, 0.0581, 0.6011], ["Se", "4a", 0, 0.2704, 0.9708], ["Se", "4a", 0, 0.2938, 0.2447], ["Se", "4a", 0, 0.3673, 0.6599], ["Se", "4a", 0, 0.4924, 0.3751]], "relaxed_in": "r²SCAN", "starting_structure": "a calculated one from the Alexandria database"}, "ground_state": {"method": "r²SCAN", "program": "dft", "energy_above_hull_meV_per_atom": 70, "magnetic_order": "ferromagnetic"}, "notes_on_the_results": {"notes": ["With 2% less and more volume (steps of 0.02 in ln V), and the shape and atoms relaxed, in the same magnetic order, the pressure changes by +0.92 and −0.84 GPa, which is a bulk modulus of 44.1 GPa. Each 1% of volume changes a by 0.23%, b by 0.35% and c by 0.42%.", "The integral of the spin density's size, which is 0.53 μB per atom, changes by −0.51% when squeezed and by +0.52% when stretched, so d ln m/d ln V is 0.26. The net moment doesn't change."]}, "run_times": {"this_property": ["r²SCAN relaxation in a fixed cell, 8 runs (18 atoms, 240 k-points, spin-polarised): from 2.2 min to 3.5 min (both of those: 5 steps) on 16 vCPUs (Intel Xeon), summing to 22 min."]}}